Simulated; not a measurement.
{"formula": "La3Ga2Ge4", "space_group": "C2/m", "property": "relaxed structure and formation energy", "method": {"name": "r²SCAN", "program": "dft", "known_error": "On alloys and other crystals with few anions or none in our tests, it missed measured formation enthalpies by 0.05 eV per atom and volumes by 1.5% on average. Its competing phases and elements may have used any of our builds. Put on one zero, their energies agreed within 0.13 meV per atom in nine of ten, but about one magnetic run in fifty ended in another state."}, "notes": ["A learned potential took the relaxation's first steps, and DFT finished it. No distortion of lower symmetry was looked for, except any that an order of spins or orbitals brings, so the crystal may be unstable against one.", "The hull is built from a list of measured and predicted phases of these elements, in the same method. Most of those were relaxed by a learned potential and then loosely by DFT, which in a few left the potential's cell as it was.", "The states at the Fermi level are averaged over about 0.1 eV.", "A label such as La1 counts that element's sites, in the structure's order.", "The formation energy is relative to double hcp La, α-Ga and diamond Ge.", "Our list of phases has no other structure of this formula, so none was compared."], "caution": "Some of these results are doubtful; see the notes after them.", "structure": {"cell": {"a": 11.678, "b": 4.279, "c": 8.64, "beta": 96.32}, "sites": [["La", "2a", 0, 0, 0], ["La", "4i", 0.3323, 0, 0.3314], ["Ga", "4i", 0.3611, 0, 0.6918], ["Ge", "4i", 0.0323, 0, 0.3637], ["Ge", "4i", 0.2995, 0, 0.964]], "relaxed_in": "r²SCAN", "before_relaxation": {"source": "a calculated one from the Alexandria database", "space_group": "C2/m", "cell": {"a": 11.693, "b": 4.246, "c": 9.193, "beta": 111.04}, "sites": [["La", "2a", 0, 0, 0], ["La", "4i", 0.3762, 0, 0.311], ["Ga", "4i", 0.3195, 0, 0.673], ["Ge", "4i", 0.0907, 0, 0.394], ["Ge", "4i", 0.2847, 0, 0.9449]]}}, "values": {"formation_energy_eV_per_atom": -0.797, "energy_above_hull_meV_per_atom": 31, "cohesive_energy_eV_per_atom": 4.46, "band_gap_eV": 0.0, "states_at_fermi_level_per_eV_per_atom": 0.38, "unenhanced_sommerfeld_coefficient_mJ_per_K2_per_mol_of_atoms": 0.89, "density_g_per_cm3": 6.55, "volume_Å3_per_atom": 23.84, "magnetic_order": "none", "dimensions_of_bonding": 3, "is_polar": false, "nearest_neighbours_Å": {"Ga–Ge": 2.53, "La–Ga": 3.09, "La–Ge": 3.12}, "neighbours": {"La1": "8 Ge (2 at 3.12, 4 at 3.16 and 2 at 3.55 Å) and 4 Ga at 3.65 Å", "La2": "4 Ga (1 at 3.09, 2 at 3.10 and 1 at 3.61 Å) and 8 Ge (3 at 3.16 and 5 at 3.54 to 3.62 Å)", "Ga": "3 Ge (1 at 2.53 and 2 at 2.55 Å) and 6 La (3 at 3.09 to 3.10 and 3 at 3.61 to 3.65 Å)", "Ge1": "2 Ga at 2.55 Å, 1 Ge at 2.55 Å and 6 La (3 at 3.12 to 3.16 and 3 at 3.54 to 3.62 Å)", "Ge2": "1 Ga at 2.53 Å, 2 Ge at 2.54 Å and 6 La (3 at 3.16 and 3 at 3.55 Å)"}, "lowest_mixture_of_other_formulas": [{"formula": "LaGaGe", "space_group": "P3m1", "share_of_atoms": 0.667, "formation_energy_eV_per_atom": -0.86, "structure_is_from": "Alexandria"}, {"formula": "La6Ge11", "space_group": "P2_1/c", "share_of_atoms": 0.315, "formation_energy_eV_per_atom": -0.808, "structure_is_from": "the Materials Project"}, {"formula": "Ge", "share_of_atoms": 0.018}], "energy_above_that_mixture_meV_per_atom": 31}, "notes_on_the_results": {"notes": ["The crystal's relaxation moved far from the starting structure.", "The relaxed crystal is itself among the listed phases, one from Alexandria.", "No lower state came from starting with parallel spins."]}, "run_times": {"relaxation_and_ground_state": ["The learned potential PET-MAD, first guess at the structure, which DFT may not use (9 atoms): 7 s on 4 vCPUs (AMD EPYC).", "r²SCAN single point, 2 runs (9 atoms): 14 s (162 k-points, light settings) and 19 s (48 k-points, spin-polarised) on 4 vCPUs (Intel Xeon).", "r²SCAN single point, 3 runs (9 atoms): from 8 s to 13 s (both of those: 162 k-points, spin-polarised, light settings) on 16 vCPUs (Intel Xeon), summing to 32 s.", "r²SCAN relaxation, 2 runs (9 atoms): 7 s (200 k-points, 5 steps) and 36 s (240 k-points, 14 steps) on 16 vCPUs.", "r²SCAN single point with band energies (9 atoms, 225 k-points, bands at 282 k-points): 15 s on 16 vCPUs (Intel Xeon).", "Together these used 27 vCPU-minutes."]}}